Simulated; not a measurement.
{"formula": "Ir3Sn7", "space_group": "Im-3m", "property": "surface energy and work function", "of": {"face": "(1 1 0)", "terminations": ["Sn, with Ir at 0.08 Å beneath it as cut", "Sn, with IrSn2 at 1.67 Å beneath it as cut"]}, "method": {"name": "r²SCAN on a slab", "program": "dft", "known_error": "In our r²SCAN tests, work functions were 0.2 eV too low on average and up to 0.7 (37 faces of 16 crystals), and five elements' mean surface energies within 21% of measurement; compounds' are untested."}, "notes": ["The surface stress is rough: in our test on one face of a metal, it went from 0.8 to 1.9 N/m with the mesh and the thickness.", "The cut breaks 31.8 Sn–Sn (3.11 to 3.61 Å) and 15.9 Ir–Sn (2.76 to 2.79 Å) bonds per nm², for the two new faces together.", "The slab's two sides differ, so its energy and stress are their means, and any pair of numbers is in the order of the terminations.", "The slab is bare and stoichiometric. A learned potential (PET-OMat) chose its cut and starting positions, from which r²SCAN relaxed it, with its middle held. A reconstruction may have been missed, and no other thickness was tried.", "The values leave out spin–orbit coupling.", "The remaining notes are on the crystal's structure and ground state.", "r²SCAN puts grey tin, the reference for Sn, about 0.1 eV per atom too far below white tin, the metal (against the real difference in Mehl et al., arXiv:2010.07168). So a metal's formation energy can be about 0.1 eV too high for each Sn atom, as our fit to measured intermetallics also finds, with a wide scatter. That changes its energy above the hull only where elemental Sn is a competing phase."], "structure": {"cell": {"a": 9.428}, "sites": [["Ir", "12e", 0.342, 0, 0], ["Sn", "12d", 0.25, 0, 0.5], ["Sn", "16f", 0.1648, 0.1648, 0.1648]], "relaxed_in": "r²SCAN", "starting_structure": "a measured one from the Crystallography Open Database", "slab": {"atoms": 40, "thickness_A": 13.3, "surface_cell": {"a": 8.17, "b": 8.17, "gamma": 109.5}}}, "values": {"mean_surface_energy_J_per_m2": 0.92, "work_function_eV": [4.53, 4.27], "mean_tensile_surface_stress_averaged_over_directions_N_per_m": 1.1, "outer_atoms_move_out_from_slab_middle_A": [{"Sn": 0.15}, {"Sn": -0.1}]}, "ground_state": {"method": "r²SCAN", "program": "dft", "energy_above_hull_meV_per_atom": 23, "magnetic_order": "none"}, "notes_on_the_results": {"notes": ["Another cut of this face gives 0.84 J/m², as the mean of its two sides.", "Another cut of this face gives 0.89 J/m².", "The remaining notes are on the crystal's structure and ground state.", "Spin–orbit coupling takes the ground state's density of states at the Fermi level from 0.09 to 0.18 per eV per atom."]}, "run_times": {"this_property": ["The learned potential PET-OMat, first guess at the structure, which DFT may not use (20 atoms): 10 s on 4 vCPUs (Intel Xeon).", "The learned potential PET-OMat, screening and relaxations of candidate slabs, 4 runs (at most 112 atoms): from 35 s (1 face) to 2.2 min (7 faces) on 16 vCPUs, summing to 4.4 min.", "r²SCAN relaxation in a fixed cell, 8 runs (cell with vacuum): from 60 s (40 atoms, 25 k-points, 7 steps) to 2.8 min (60 atoms, 15 k-points, 8 steps) on 16 vCPUs (AMD EPYC), summing to 14 min.", "r²SCAN single point, 12 runs: from 42 s (20 atoms, 504 k-points) to 3.0 min (20 atoms, 595 k-points) on 16 vCPUs (AMD EPYC), summing to 20 min.", "Together these used 10 vCPU-hours.", "These runs were for 8 cuts of its faces together."]}}